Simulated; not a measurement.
{"formula": "Au9Ga2Bi", "space_group": "P6/mmm", "property": "band gap", "method": {"name": "HSE06, without phonons or spin–orbit coupling, but for the values that name the coupling", "program": "dft", "known_error": "In our tests HSE06 closed several narrow gaps, of up to 0.3 eV, and an optical one of 0.75 eV. A zero can also be false where the real crystal has a lower symmetry."}, "structure": {"cell": {"a": 8.885, "c": 3.251}, "sites": [["Au", "3f", 0.5, 0, 0], ["Au", "6m", 0.1847, 0.3694, 0.5], ["Ga", "2c", "1/3", "2/3", 0], ["Bi", "1a", 0, 0, 0]], "relaxed_in": "r²SCAN", "starting_structure": "a calculated one from the Alexandria database"}, "values": {"band_gap_eV": 0.0, "band_gap_with_spin_orbit_eV": 0.0}, "ground_state": {"method": "r²SCAN", "program": "dft", "energy_above_hull_meV_per_atom": 65, "band_gap_eV": 0.0, "band_gap_with_spin_orbit_eV": 0.0, "magnetic_order": "none"}, "notes_on_the_results": {"notes": ["When HSE06 is made self-consistent with spin–orbit coupling, there is still no gap."]}, "run_times": {"this_property": ["HSE06 single point with band energies (12 atoms, 72 k-points, bands at 7 k-points): 32 s on 16 vCPUs (AMD EPYC).", "r²SCAN+SOC single point with band energies (12 atoms, 160 k-points, with a search for the band edges over many further k-points): 41 s on 16 vCPUs (Intel Xeon).", "HSE06+SOC single point with band energies (12 atoms, 72 k-points, bands at 1 k-point): 2.2 min on 32 vCPUs (AMD EPYC).", "Together these used 89 vCPU-minutes."]}}